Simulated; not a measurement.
{"formula": "HfRhGa2", "space_group": "Cmcm", "property": "relaxed structure and formation energy", "method": {"name": "r²SCAN", "program": "dft", "known_error": "On alloys and other crystals with few anions or none in our tests, it missed measured formation enthalpies by 0.05 eV per atom and volumes by 1.5% on average. Its competing phases and elements may have used any of our builds. Put on one zero, their energies agreed within 0.13 meV per atom in nine of ten, but about one magnetic run in fifty ended in another state."}, "notes": ["A learned potential took the relaxation's first steps, and DFT finished it. No distortion of lower symmetry was looked for, except any that an order of spins or orbitals brings, so the crystal may be unstable against one.", "The values with spin–orbit coupling rest on a further run, with no atom moved. All the others leave it out.", "The hull is built from a list of measured and predicted phases of these elements, in the same method. Most of those were relaxed by a learned potential and then loosely by DFT, which in a few left the potential's cell as it was.", "In our tests the cohesive energies of 22 transition metals missed by 0.4 eV per atom on average, and a compound carries its elements' errors in proportion.", "The states at the Fermi level are averaged over about 0.1 eV.", "The formation energy is relative to hcp Hf, fcc Rh and α-Ga."], "values": {"formation_energy_eV_per_atom": -0.723, "energy_above_hull_meV_per_atom": 34, "cohesive_energy_eV_per_atom": 5.09, "band_gap_eV": 0.0, "states_at_fermi_level_per_eV_per_atom": 0.39, "unenhanced_sommerfeld_coefficient_mJ_per_K2_per_mol_of_atoms": 0.92, "density_g_per_cm3": 10.81, "volume_Å3_per_atom": 16.17, "magnetic_order": "none", "formation_energy_with_spin_orbit_eV_per_atom": -0.721, "band_gap_with_spin_orbit_eV": 0.0, "states_at_fermi_level_with_spin_orbit_per_eV_per_atom": 0.39, "dimensions_of_bonding": 3, "is_polar": false, "nearest_neighbours_Å": {"Rh–Ga": 2.51, "Hf–Rh": 2.74}, "neighbours": {"Hf": "5 Rh (1 at 2.74, 2 at 2.96 and 2 at 3.39 Å), 10 Ga (4 at 2.87, 2 at 3.08 and 4 at 3.20 Å) and 2 Hf at 3.56 Å", "Rh": "6 Ga (2 at 2.51 and 4 at 2.56 Å) and 5 Hf (1 at 2.74, 2 at 2.96 and 2 at 3.39 Å)", "Ga": "3 Rh (1 at 2.51 and 2 at 2.56 Å), 2 Ga at 2.57 and 2.58 Å and 5 Hf (2 at 2.87, 1 at 3.08 and 2 at 3.20 Å)"}, "shortest_distances_of_other_pairs_Å": {"Rh–Rh": 3.93}, "lowest_mixture_of_other_formulas": [{"formula": "HfRhGa", "space_group": "P-62m", "share_of_atoms": 0.404, "formation_energy_eV_per_atom": -0.873, "structure_is_from": "the Materials Project"}, {"formula": "Rh3Ga5", "space_group": "P-1", "share_of_atoms": 0.308, "formation_energy_eV_per_atom": -0.633, "structure_is_from": "the Materials Project"}, {"formula": "Hf2Ga3", "space_group": "Fdd2", "share_of_atoms": 0.288, "formation_energy_eV_per_atom": -0.561, "structure_is_from": "the Materials Project"}], "energy_above_that_mixture_meV_per_atom": -14}, "structure": {"cell": {"a": 4.194, "b": 9.672, "c": 6.376}, "sites": [["Hf", "4c", 0, 0.0815, 0.25], ["Rh", "4c", 0, 0.7981, 0.25], ["Ga", "8f", 0, 0.3706, 0.0484]], "relaxed_in": "r²SCAN", "before_relaxation": {"source": "a calculated one from the Alexandria database", "space_group": "Cmcm", "cell": {"a": 4.234, "b": 9.727, "c": 6.423}, "sites": [["Hf", "4c", 0, 0.0816, 0.25], ["Rh", "4c", 0, 0.7999, 0.25], ["Ga", "8f", 0, 0.3706, 0.0473]]}}, "notes_on_the_results": {"notes": ["The crystal lies 34 meV per atom above another structure of this formula, one from Alexandria in space group I4mm. That structure has a formation energy of −0.757 eV per atom and 16.2 Å³ per atom, and is listed with 40 atoms in its primitive cell. On its own mesh of k-points, that structure's gap is zero in r²SCAN.", "No lower state came from starting with parallel or opposed spins."]}, "run_times": {"relaxation_and_ground_state": ["The learned potential PET-MAD, first guess at the structure, which DFT may not use (8 atoms): 14 s on 4 vCPUs (AMD EPYC).", "r²SCAN single point, 8 runs (8 atoms): from 7 s (288 k-points, light settings) to 25 s (750 k-points) on 4 vCPUs (AMD EPYC), summing to 1.9 min.", "r²SCAN single point, 4 runs (16 atoms, spin-polarised, light settings): from 14 s to 33 s (both of those: 120 k-points) on 16 vCPUs, summing to 81 s.", "r²SCAN relaxation, 2 runs (8 atoms): 11 s (288 k-points, 6 steps) and 12 s (750 k-points, 4 steps) on 16 vCPUs (AMD EPYC).", "r²SCAN single point with band energies (8 atoms, 320 k-points, bands at 330 k-points): 8 s on 16 vCPUs (AMD EPYC).", "r²SCAN single point with density of states (8 atoms, 162 k-points, 1,296-point k-mesh for the density of states): 18 s on 4 vCPUs (AMD EPYC).", "r²SCAN+SOC single point with density of states (8 atoms, 162 k-points, 1,296-point k-mesh for the density of states): 29 s on 16 vCPUs (AMD EPYC).", "Together these used 48 vCPU-minutes."]}}